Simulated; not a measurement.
{"film": "amorphous Ga–Zn oxide (Ga:Zn = 1:5)", "defect": "one H in an oxygen vacancy", "method": "Plane-wave PAW DFT in our DFT code, at the one k-point (¼, ¼, ¼) and at the film's own fixed lattice. r²SCAN found the structures, with the middle of a smooth cutoff at 330 eV in the searches and then at 540 eV. HSE06, DD-PBE0 and HISS are single points at those structures, at 510 eV. DD-PBE0 has 1/ε∞ = 0.288 of exact exchange, by the film's calculated ε∞, and HISS is a double range-separated hybrid. An even number of electrons was relaxed without spin, and then tested for a lower magnetic state in r²SCAN, but in the hybrids only at saddles with a narrow gap. \"HSE06, relaxed\" is no single point, but has each structure converged again in HSE06. At each charge DFT relaxed starting structures about the site, and for a full shell that stayed there a learned potential proposed more. The lowest form at the site was taken, which needn't be the lowest in the cell. Where hops were searched, it then settled, step by step, into any lower minimum that it reaches with its electrons kept, either over less than 0.2 eV or, if that minimum is no hop away, by a way no higher than its lowest hop. Values are for the settled form unless they say otherwise. Only forms with the H on metal were searched, and a hydroxyl beside trapped electrons may lie lower. Further electrons count as the defect's if a metal within 4.2 Å of the H has a good share of them, so their trap may be a new bond beside it. Some starts at −1 moved metals or an O by 1 to 3 Å to make room for one, and how fast such a form arises is unknown. The learned potential followed up only the first round of those starts, and only where that gave a new or lower form. A formation energy has the Fermi level at the conduction edge, counts O from ½O₂ and H from ½H₂ at rest, and has Kumagai and Oba's correction for a charge's images. A level (q/q′) is the Fermi level at which those charges tie. Levels are counted from the same method's conduction edge in the perfect cell, with its atoms at rest, so a negative one is in the gap and a positive one in the band. A hop moves an O or H by over 1.5 Å to another site, or changes what an H is bonded to. It keeps any trapped electrons at every minimum and saddle on its way, and in r²SCAN has a barrier back of at least 0.15 eV. Its barrier is r²SCAN's highest saddle over the start, with no zero-point energy or correction for images. Where it has several, those within 0.1 eV of that one were tested too, and some lower ones, as where its prefactor is large. Its rate adds the waiting time over any of them that lengthens the wait by a quarter or more in some method. An untested one may still be the slowest. A rate is along that one way, and counts no time in any minimum but the start. A hop's end may fall further. A single hop may be undone, so these aren't the activation energies of diffusion. Rates are from harmonic transition-state theory with quantum modes and no thermal expansion, times Skodje and Truhlar's tunnelling factor for a parabolic barrier. A prefactor is one saddle's rate divided by exp(−barrier/kT), so it includes the zero-point energy, which the barrier leaves out. Every method's rate has r²SCAN's prefactor, in which any other mode within 15 cm⁻¹ of zero counts as 15. A site that has no such form, as one that traps nothing, has no value. A hop is a site's lowest of its sort in r²SCAN, even where the defect would sooner ionise. A site has no value where none of that sort was converged, and may have none where its search suggests a lower one, so those that have one needn't be typical. Nor has it one in a method in which the hop is shallow, with a filled level at its start or a counted saddle over the conduction edge or within 0.3 eV of it. Two sites of a cell that give the same values, as where they lead to one form, count once. Each quantity is over the sites that have it in all the methods shown, and a method that lacks over a fifth of its sites isn't shown. Sites are grouped by the metals about the vacant site, the hydroxyl's O or the hydride, and for a level about the O that was taken out.", "film's_making": "The film is modelled by 7 cubic, periodic and stoichiometric cells of 150 atoms, with no surface and no hydrogen of their own. A learned potential cooled each from a melt, at 30 K/ps from 1,900 to 700 K, at no pressure. Most compositions were cooled more slowly, but those like this one then tend to crystallise. 1 more of this film's cells was dropped for beginning to crystallise. r²SCAN relaxed the cells to zero pressure, though a cube keeps a shear stress of about 1 GPa, and aged them: it put a vacancy (neutral, and +2) or a proton at each O, or a hydride beside each metal atom, relaxed, undid that and relaxed again, and kept any form that was over 0.04 eV lower with no O–O or metal–metal bond. A wider search can still find lower ones. A sputtered or ALD film isn't made so, and its structure may differ.", "known_errors": {"levels": "At 34 sites r²SCAN's search was repeated with twice the effort and another seed. Of their 60 forms, 49 kept their energy within 0.05 eV. Seven came out lower, by up to 0.4 eV (about 30% of r²SCAN's gap), and four higher, by up to 0.75. Forms in five compositions were relaxed again in cells eight times as large, in r²SCAN at the lower cutoff and with no new search. Some bare vacancies then gave their electrons to the band, and fell by 0.4 to 1.5 eV (30% of r²SCAN's gap or more), so the small cell can hold forms that a film wouldn't. They were all three neutral ones whose filled level lay within 0.3 eV of the conduction edge, three of 13 from there to 0.7, and seven of nine at +1 within 0.6, but none of 13 deeper forms. With electrons kept at the defect, 39 levels moved by 0.05 eV (root mean square; 4% of that gap), and 81 formation energies by 0.06, but 20 others, in which more than five atoms move over 0.5 Å, by 0.18 (15%). At the same structures, 16 r²SCAN levels differed in VASP by 0.04 eV, and 40 formation energies by 0.07 (root mean squares; 3 and 5% of the gap). From each method's conduction edge, 29 levels lay on average 0.57 eV higher in r²SCAN than in the RPA with G₀W₀'s edge, and 0.40 higher in HSE06 (19 and 14% of G₀W₀'s gap). DD-PBE0's and HISS's differed from the RPA's by 2 and 5% of it (root mean squares), though their gaps are 17% wider. Those tests were made before starts that rearrange the film were added at −1. With about twice the starts, that form's energy then stayed within 0.05 eV at 11 of 16 sites, fell at two, by up to 0.7 eV (about half of r²SCAN's gap), and rose at three, by up to 0.5. In cells eight times as large, 20 forms with two electrons trapped beside one H were relaxed again too. Five of the nine whose filled level lay over r²SCAN's conduction edge or within 0.3 eV of it gave them to the band, but none of 11 deeper ones. With their electrons kept, their levels moved by 0.05 eV (root mean square; 3% of r²SCAN's gap). ", "hops": "At 34 sites r²SCAN's search was repeated with twice the effort and another seed. Of their 50 lowest barriers, 37 stayed within 0.05 eV. The rest moved by a median of 24%, and three several-fold, mostly as the defect began in another form. At the full cutoff and with opposite finite differences, 12 hops' r²SCAN prefactors moved by 0.08 of a decade (root mean square; 20%), but the harmonic approximation itself wasn't tested. Converged again in cells eight times as large, in r²SCAN at the lower cutoff, 61 barriers moved by 0.10 eV (root mean square; 12% of their mean), and most where the defect rearranges the film widely. Nine more had saddles whose filled level lay over r²SCAN's conduction edge or within 0.3 eV of it, and at least four of those ionised. Even with their electrons kept at the defect, the nine fell by 25% on average (17% in HSE06 at those structures), and two by over 75%. At the same structures, 31 r²SCAN barriers differed in VASP by 0.05 eV (root mean square; 6%). Against the RPA at the same structures, 36 barriers of defects with H were on average 12% lower in r²SCAN, and 7 to 8% in HSE06 and DD-PBE0, while HISS's scattered by 12%. For 24 of bare vacancies, the root mean square difference was 5% in HSE06 and DD-PBE0, 10% in r²SCAN and 14% in HISS."}, "lab_check": {"levels": "We found no measured thermodynamic level or formation energy of this defect in an amorphous film, so those and their trends with composition are unchecked. In crystalline ZnO, r²SCAN makes H on an O site a shallow donor, as is observed. Five of hydrogen's harmonic wavenumbers in crystalline ZnO and In₂O₃ were 5.3% from measured ones in r²SCAN (root mean square, with the stretches' anharmonicity taken out), which just misses our bar of 5%. This defect's two were 8% low and 5% high. HSE06's gap of amorphous InGaZnO₄ is 21% under measured ones, and DD-PBE0's and HISS's are 8 to 9% over.", "hops": "We found no measured barrier or rate that is known to be this defect's, so these values are unchecked. Models of films' anneals and transistors' drift that were built on like calculations have missed their tests against measurements."}, "density_g/cm³": 5.27, "sites": "21 in 7 cells, each chosen at random, apart from its cell's others", "of_which_are_in_a_lower_form_of_their_cell,_to_which_the_defect_led,_and_needn't_be_typical": 2, "the level (+1/−1) from the conduction edge, in eV": {"sites": 20, "note": "At 8 of those 20 sites it rests on a form that is shallow in r²SCAN, with a filled level over the conduction edge or within 0.3 eV of it, and half or more of such forms ionised in a larger cell."}, "the level (+1/−1) from the conduction edge once each charge has made the most downhill of its lowest few hops, if any, in eV": {"sites": 20, "note": "At 8 of those 20 sites it rests on a form that is shallow in r²SCAN, with a filled level over the conduction edge or within 0.3 eV of it, and half or more of such forms ionised in a larger cell."}, "the trapped electrons' Kohn–Sham level, where it's the highest filled one, at charge −1, from the conduction edge, in eV": {"sites": 20, "note": "It leaves out any site whose level is buried in the valence band in one of these methods, and so may be too shallow. At 8 of those 20 sites it rests on a form that is shallow in r²SCAN, with a filled level over the conduction edge or within 0.3 eV of it, and half or more of such forms ionised in a larger cell."}, "the energy of filling the same site's vacancy from H₂, from charge 0 to +1, for each H and with electrons at the conduction edge, in eV": {"sites": 20}, "the energy of filling the same site's vacancy from H₂, from charge +2 to +1, for each H and with electrons at the conduction edge, in eV": {"sites": 20}, "log10 of the rate per second of the lowest hop found at charge +1 (from H on metal to a hydroxyl), at 100 °C": {"sites": 19}, "log10 of the rate per second of the lowest hop found at charge +1 (from H on metal to a hydroxyl), at 250 °C": {"sites": 19}, "log10 of the rate per second of the lowest hop found at charge +1 (from H on metal to a hydroxyl), at 400 °C": {"sites": 19}, "log10 of the rate per second of the lowest hop found at charge +1 (H moves among the metals), at 100 °C": {"sites": 13}, "log10 of the rate per second of the lowest hop found at charge +1 (H moves among the metals), at 250 °C": {"sites": 13}, "log10 of the rate per second of the lowest hop found at charge +1 (H moves among the metals), at 400 °C": {"sites": 13}}